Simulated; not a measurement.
{"formula": "RbCl", "space_group": "Fm-3m", "property": "relaxed structure and ground state", "method": {"name": "r²SCAN+D4", "program": "dft", "in_general": "The crystal is relaxed with density functional theory in a plane-wave PAW code, using r²SCAN+D4, with spin. That is r²SCAN, a meta-GGA functional, with the D4 correction for dispersion forces. DFT starts from a learned potential's guess (PET-MAD or PET-OMat) where that lies near the starting structure, and from the starting structure too where the guess goes far. A few collinear magnetic orders are tried wherever a moment survives, and the relaxation keeps the starting symmetry unless such an order lowers it. All this is at 0 K, for perfectly ordered crystals, without zero-point energy, spin–orbit coupling or a Hubbard U. D4 adds an attraction between pairs of atoms, whose strength goes by their elements, their numbers of neighbours and their estimated charges, and a term for triples. For many elements the pairs' strength can change abruptly with the number of neighbours, which put steps of up to 40 meV per atom in the energies of their measured crystals as we scaled the cells. Such steps turned up with Be, Na, Mg, K, Ca, Cr, Mn, Fe, Co, Ni, Rb, Sr, Tc, Ru, Pd, In, Sn, Cs, Ba, Eu, Re, Os, Tl and Pb, though seldom with some of them. Smaller ones, of up to about 7 meV per atom, also turned up with some of the other elements, most often Mo and W."}, "notes": ["The dispersion term of r²SCAN+D4 can change abruptly with an atom's number of neighbours. As we scaled measured crystals' cells, this put steps of up to 11 meV per atom in the energies of some with Rb. We didn't check this crystal or its elements' references for such a step. One could make its cell and energy wrong."], "values": {"volume_Å3_per_atom": 35.77, "density_g_per_cm3": 2.81, "formation_energy_eV_per_atom": -2.253, "band_gap_eV": 5.59, "least_direct_gap_eV": 5.59, "magnetic_order": "none"}, "structure": {"cell": {"a": 6.59}, "sites": [["Rb", "4a", 0, 0, 0], ["Cl", "4b", 0.5, 0.5, 0.5]], "relaxed_in": "r²SCAN+D4", "starting_structure": "a measured one from the Crystallography Open Database", "before_relaxation": {"space_group": "Fm-3m", "cell": {"a": 6.579}, "sites": [["Rb", "4a", 0, 0, 0], ["Cl", "4b", 0.5, 0.5, 0.5]]}}, "measured": ["Measured at an unlisted temperature: a = 6.579 Å (source paper unknown; COD 9009736). That cell is probably in the old kX units, and so may be 0.2% too short. The relaxed volume is 0.5% larger."], "notes_on_the_results": {"notes": ["Relaxed RbCl: space group Fm-3m, 2 atoms in the primitive cell, 35.77 Å³ per atom, 2.81 g/cm³", "Neighbours: Rb has 6 Cl at 3.29 Å [RbCl₆ octahedron]. Cl has 6 Rb at 3.29 Å.", "Formation energy: −2.253 eV per atom, from bcc Rb (space group Im-3m) and Cl₂ molecules.", "Magnetism: no moments survive from a start with parallel spins.", "Band gap (r²SCAN+D4): 5.59 eV, direct, at Γ."]}, "run_times": {"this_calculation": ["r²SCAN+D4 single point (2 atoms, 5×5×5 k-mesh, spin-polarised): 12 s on 4 vCPUs (Intel Xeon).", "r²SCAN+D4 relaxation, 2 runs (2 atoms): 3 s (8×8×8 k-mesh, 2 steps) and 8 s (5×5×5 k-mesh, 4 steps) on 4 vCPUs (Intel Xeon).", "r²SCAN+D4 single point with band energies, 2 runs (2 atoms, 5×5×5 k-mesh): 3 s (bands at 2 k-points) and 4 s (bands at 47 k-points) on 4 vCPUs (Intel Xeon).", "Together these used 2.0 vCPU-minutes."]}}